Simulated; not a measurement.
{"material": "amorphous Si₆₉P₂₁Sr₁₀ oxide", "family": "silicate glasses and oxynitrides", "design": {"base": "Si", "second": "P", "second_percent": 21, "third": "Sr", "third_percent": 10, "fourth": null, "fourth_percent": 0, "nitrogen": 0}, "nominal_atomic_percent": {"O": 66.72, "P": 6.99, "Si": 22.96, "Sr": 3.33}, "method": "One cell of this glass, which learned potentials quenched from the melt and DFT then relaxed. One cell's values scatter about the glass's. Springs kept the hot anions from pairing. So fast a quench leaves more disorder than a real glass has, and the composition may really crystallise or unmix. VASP then calculated the cells in r²SCAN+rVV10 at one k-point, without spin. A cell counts as relaxed if no force is over 0.15 eV/Å. A learned potential proposes how the ions follow a strain or a field, and directions in which it slides are pinned. That can leave one cell's modulus a fifth too high. The moduli are Voigt's averages, an upper bound. Neighbours are counted within 1.32 times the cation's usual distance to its three nearest anions, and their means are over the cations. The mean bond length averages each kind of bond's median. The formation energy is from the elements' crystals and molecules, whose runs had their own cutoff and k-meshes, with no correction. The electrons' responses are plain r²SCAN's. The spectrum is of independent electrons on a finer mesh, with the empty bands raised by HSE06's shift. Tauc's line is fitted where α is 30,000 to 200,000 per cm, and no gap is given where it ends well below the cells' lowest transitions. The index is at 633 nm, from ε∞ in a finite field, with that spectrum's dispersion.", "check_against_measurements": {"summary": "Against measurements on dense films and bulk glasses of oxides and oxynitrides, this method's mean error, and its root-mean-square error in a change, were: density 1% low and 5% (45 cases); Young's modulus 18% low and 21% (29 cases); index 1% high and 3% (34 cases); dielectric constant κ 3% low and 37% (76 cases); Tauc gap 13% low and 23% (31 cases, and 1 with no value). Over amorphous materials of all sorts, they were 1% high and 2% for 50 bond lengths, and 1% high and 13% for 53 coordination numbers. No formation energy or thermal conductivity was compared.", "properties": {"density": {"bar": "met", "least_change_taken_as_resolved": "12%"}, "Young's modulus": {"bar": "missed, with an error in a change of 21% (23% among films), against a bar of 11% and 64% for predicting no change", "least_change_taken_as_resolved": "26%"}, "refractive index": {"bar": "missed, with an error in a change of 4.1% among films, against a bar of 3.5% and 19% for predicting no change", "least_change_taken_as_resolved": "7%"}, "dielectric constant κ": {"bar": "missed, with an error in a change of 37% (45% among films), against a bar of 15% and 90% for predicting no change", "least_change_taken_as_resolved": "45%"}, "Tauc gap": {"bar": "missed, with an error in a change of 23%, against a bar of 9% and 39% for predicting no change", "least_change_taken_as_resolved": "26%"}, "mean bond length": {"bar": "missed, with an error in a change of 2.7% among films, against a bar of 2% and 22% for predicting no change", "least_change_taken_as_resolved": "4%"}, "mean coordination number": {"bar": "missed, with an error in a change of 13% (15% among films), against a bar of 10% and 69% for predicting no change", "least_change_taken_as_resolved": "17%"}}}, "atoms_in_the_cell": {"O": 65, "P": 6, "Si": 23, "Sr": 4}, "density_g_per_cm3": 2.652, "youngs_modulus_gpa": 45.017, "mean_coordination": 4.394, "mean_bond_length_angstrom": 1.806, "formation_energy_ev_per_atom": -2.894, "static_dielectric_constant": 5.024, "refractive_index": 1.523, "tauc_gap_ev": 7.256, "bulk_modulus_gpa": 24.631, "shear_modulus_gpa": 18.829, "electronic_dielectric_constant": 2.294, "hse06_gap_between_levels_at_gamma_ev": 5.78, "failures": [], "structure_from_the_learned_potential": {"cubic_cell_side_angstrom": 11.172, "positions_angstrom": {"O": [[2.71, 2.503, 5.299], [8.734, 4.625, 2.257], [6.859, 4.539, 5.681], [5.279, 2.239, 2.993], [9.339, 3.976, 5.754], [0.349, 3.889, 8.036], [0.481, 0.404, 2.619], [0.324, 6.501, 7.366], [9.585, 0.461, 11.006], [6.099, 8.724, 3.503], [6.633, 0.051, 3.411], [1.464, 7.768, 0.144], [3.849, 6.18, 2.038], [6.173, 1.513, 5.453], [8.453, 7.123, 1.573], [6.22, 0.618, 7.854], [7.576, 2.788, 7.221], [7.267, 2.737, 1.112], [5.689, 6.826, 5.312], [8.941, 2.388, 9.512], [9.839, 2.311, 2.019], [1.701, 1.664, 7.643], [4.826, 9.578, 10.419], [3.928, 8.814, 5.251], [5.312, 0.981, 0.749], [10.924, 5.853, 10.464], [5.618, 2.273, 9.56], [4.609, 4.821, 9.229], [11.083, 7.979, 5.091], [8.7, 9.908, 4.305], [7.756, 2.523, 3.62], [2.622, 5.1, 7.694], [1.079, 10.272, 0.69], [1.439, 5.426, 1.318], [10.865, 9.157, 9.921], [7.696, 6.682, 10.383], [1.712, 9.113, 6.649], [2.549, 10.131, 2.724], [0.25, 1.951, 9.894], [8.376, 9.463, 9.135], [6.17, 6.265, 1.029], [8.13, 5.1, 7.762], [2.494, 3.363, 9.494], [0.239, 9.077, 2.733], [2.248, 9.727, 9.636], [7.985, 6.375, 4.073], [6.459, 9.514, 5.684], [2.615, 4.458, 3.501], [2.473, 5.778, 10.111], [4.275, 2.172, 7.364], [1.781, 7.012, 3.416], [10.927, 10.499, 5.639], [8.43, 0.376, 6.317], [10.429, 6.571, 3.04], [1.126, 4.611, 5.613], [4.051, 9.327, 7.802], [5.84, 5.046, 3.327], [4.99, 3.892, 1.062], [0.657, 2.791, 3.694], [10.295, 8.971, 7.494], [10.165, 0.288, 8.602], [3.207, 0.058, 6.14], [9.85, 1.164, 4.311], [6.845, 8.695, 0.654], [3.974, 0.425, 9.03]], "P": [[5.01, 1.434, 8.52], [1.155, 10.243, 2.233], [7.289, 7.272, 0.527], [9.941, 1.324, 9.833], [3.141, 4.781, 9.133], [8.141, 4.154, 6.577]], "Si": [[5.622, 2.388, 1.38], [10.811, 1.695, 3.152], [6.446, 1.623, 3.886], [3.817, 9.941, 9.294], [1.003, 5.126, 7.154], [3.205, 9.639, 6.461], [7.183, 1.313, 6.698], [0.312, 7.648, 3.587], [1.15, 2.71, 8.77], [5.451, 8.379, 5.032], [1.755, 3.59, 4.562], [7.094, 9.88, 4.203], [8.919, 6.135, 2.766], [0.163, 9.04, 6.27], [9.852, 9.855, 8.824], [6.609, 5.692, 4.591], [9.503, 11.059, 5.187], [8.419, 3.049, 2.235], [2.375, 5.757, 2.573], [5.184, 5.3, 1.869], [1.149, 6.159, 11.055], [2.918, 1.578, 6.588], [1.118, 9.178, 10.635]], "Sr": [[4.717, 9.897, 1.602], [7.019, 4.218, 9.781], [7.137, 10.861, 10.53], [9.606, 6.802, 8.779]]}}, "structure_relaxed_by_dft": {"cubic_cell_side_angstrom": 11.164, "positions_angstrom": {"O": [[2.706, 2.514, 5.3], [8.723, 4.625, 2.248], [6.884, 4.534, 5.678], [5.263, 2.223, 3.0], [9.365, 3.994, 5.78], [0.334, 3.907, 8.007], [0.477, 0.406, 2.612], [0.325, 6.531, 7.346], [9.616, 0.439, 11.016], [6.104, 8.711, 3.5], [6.659, 0.051, 3.403], [1.462, 7.763, 0.156], [3.857, 6.191, 2.024], [6.162, 1.488, 5.454], [8.457, 7.123, 1.558], [6.219, 0.629, 7.868], [7.592, 2.774, 7.195], [7.245, 2.733, 1.123], [5.694, 6.821, 5.321], [8.864, 2.314, 9.523], [9.824, 2.302, 2.013], [1.691, 1.668, 7.644], [4.826, 9.563, 10.415], [3.93, 8.82, 5.237], [5.296, 0.965, 0.75], [10.911, 5.845, 10.445], [5.599, 2.29, 9.564], [4.589, 4.813, 9.215], [11.083, 7.972, 5.077], [8.713, 9.884, 4.299], [7.746, 2.533, 3.628], [2.604, 5.098, 7.687], [1.096, 10.264, 0.695], [1.447, 5.41, 1.303], [10.867, 9.149, 9.91], [7.692, 6.69, 10.371], [1.717, 9.097, 6.653], [2.542, 10.132, 2.74], [0.207, 1.985, 9.877], [8.367, 9.446, 9.14], [6.197, 6.225, 1.026], [8.124, 5.081, 7.774], [2.46, 3.383, 9.491], [0.237, 9.081, 2.725], [2.251, 9.721, 9.625], [7.982, 6.376, 4.063], [6.469, 9.507, 5.684], [2.623, 4.458, 3.486], [2.47, 5.796, 10.092], [4.271, 2.171, 7.367], [1.792, 7.021, 3.392], [10.934, 10.484, 5.64], [8.425, 0.35, 6.318], [10.432, 6.567, 3.023], [1.127, 4.632, 5.59], [4.06, 9.327, 7.792], [5.829, 5.035, 3.335], [4.968, 3.883, 1.069], [0.654, 2.794, 3.688], [10.276, 8.967, 7.485], [10.162, 0.283, 8.604], [3.196, 0.062, 6.131], [9.844, 1.16, 4.312], [6.821, 8.675, 0.669], [3.98, 0.426, 9.028]], "P": [[5.007, 1.442, 8.526], [1.156, 10.246, 2.235], [7.286, 7.264, 0.526], [9.919, 1.305, 9.835], [3.122, 4.789, 9.123], [8.152, 4.148, 6.583]], "Si": [[5.598, 2.377, 1.383], [10.801, 1.696, 3.149], [6.443, 1.618, 3.887], [3.822, 9.934, 9.287], [0.992, 5.145, 7.128], [3.206, 9.633, 6.454], [7.182, 1.298, 6.695], [0.319, 7.649, 3.571], [1.122, 2.726, 8.754], [5.454, 8.374, 5.032], [1.756, 3.598, 4.549], [7.105, 9.868, 4.196], [8.919, 6.135, 2.755], [0.167, 9.015, 6.272], [9.844, 9.841, 8.822], [6.609, 5.686, 4.591], [9.508, 11.041, 5.185], [8.408, 3.048, 2.236], [2.382, 5.756, 2.556], [5.185, 5.292, 1.871], [1.145, 6.157, 11.041], [2.911, 1.583, 6.585], [1.124, 9.172, 10.63]], "Sr": [[4.698, 9.876, 1.602], [6.998, 4.233, 9.788], [7.138, 10.851, 10.537], [9.585, 6.807, 8.765]]}}, "run_times": ["melt and quench on the learned potential PET-MAD-S 1.6 (with VASP's single points, to correct its pressure), 6 runs (98 to 103 atoms): 5,105 to 10,872 s each on 4 vCPUs (AMD EPYC).", "r²SCAN+rVV10 relaxation in VASP, 6 runs (98 to 103 atoms): 300 to 1,585 s each on 16 vCPUs (AMD EPYC).", "r²SCAN response to a field in VASP, 4 runs (98 to 103 atoms): 832 to 1,984 s each on 16 vCPUs (AMD EPYC, Intel Xeon).", "r²SCAN+rVV10 force constants in VASP, 4 runs (98 to 103 atoms): 530 to 1,052 s each on 16 vCPUs (AMD EPYC, Intel Xeon).", "r²SCAN+rVV10 elastic constants in VASP, 6 runs (98 to 103 atoms): 644 to 1,401 s each on 16 vCPUs (AMD EPYC, Intel Xeon).", "HSE06 levels in VASP, 4 runs (98 to 103 atoms): 142 to 163 s each on 16 vCPUs (AMD EPYC, Intel Xeon).", "r²SCAN optical spectrum in VASP, 4 runs (98 to 103 atoms): 358 to 668 s each on 16 vCPUs (AMD EPYC, Intel Xeon).", "r²SCAN response to a field in VASP (again, by damped steps, as the Born charges had missed their sum rule) (103 atoms): 1,813 s on 16 vCPUs (AMD EPYC)."]}